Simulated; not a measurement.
{"step": "Al(iPr-amd)(C2H5)2* → Al(iPr-amd)(C2H5)* + C2H5*", "abbreviations": {"iPr-amd": "N,N'-diisopropylacetamidinate, C8H17N2"}, "face": "θ-CuAl₂(101)", "about": "Part of a network of reactions for the thermal atomic layer deposition of CuAl2 on itself. The slab was cut from the crystal at rev-vdW-DF2's lattice (a = 6.044, c = 4.870 Å), and is 6.3 Å thick, with its lowest 42% of atoms held and Al and Cu outermost. In rev-vdW-DF2 its surface energy is 20% above that of the lowest face that was tried, (001), at chemical potentials midway between those of the film's equilibria with its two neighbouring solids. In rev-vdW-DF2's tests of this slab with Cl, CO and an adatom, a finer k-mesh than the energies' moved an energy of adsorption by up to 0.03 eV (2.5%), a wider cell (where the site was the same) by 0.01 eV (1.1%), and more held layers by 0.11 eV (10.4%), where the percentages are of those energies' mean size. By rev-vdW-DF2's static energies this ending would take up more Al even at the film's Al-poor limit, so a lone fragment here binds to a face that would probably be partly covered. The film is taken to be this form of the crystal, though it may grow in another, or be amorphous.", "method": "Plane-wave PAW DFT in our DFT code. rev-vdW-DF2 made the structures and vibrations, from starts that learned potentials proposed, and r²SCAN+rVV10, optB88-vdW and RPBE are single points on those structures. optB88-vdW is close kin to rev-vdW-DF2, so their agreement shows little, and RPBE has no dispersion, so it binds large fragments too weakly. A star marks what is adsorbed. Each fragment is alone in its cell on a clean face, where a film that grows is crowded and rough. Energies are electronic, with no zero-point energy unless they say so. The slab is Al64Cu32, with its lowest 40 atoms held, in a cell of 1.88 nm² by 25 Å, with a dipole correction. Its k-mesh is 2×2 shifted for structures and 2×2 shifted for energies, which are extrapolated from a Gaussian smearing of 0.2 eV. Each energy had a search for lower electronic states. rev-vdW-DF2's also tested for a magnet, and the other methods have spin only where it found one. Wavenumbers are with the slab held still, so by the reduced mass the stretch of a bond to one of its atoms is too low, by up to about half where that atom is much the lighter. Reactants and products are each at their lowest found, and apart, from runs that aren't among those timed here. Free molecules and solids were relaxed in rev-vdW-DF2 too, in cells and meshes of their own, and each method has one cutoff for them and the slab. Atoms count as bonded within 1.22 times the sum of their covalent radii plus 0.1 Å, and hollows of different stacking aren't told apart.", "search": "The learned potential PET-MAD began 18 scans and 40 guesses with the bonds half made, and refined the lowest, which it also tried at 24 other places. Another learned potential climbed from 32 copies of the lowest tops. DFT tried 4 of the lowest paths, and a lower one may exist. Moves between sites and conformers are taken to be faster than the step. One calculator jumped between all these structures, which is the likely cause of any warning on its trajectory's energy.", "known_errors": ["Against 15 barriers of small molecules on Ru, Rh, Ir and NiAl, derived from measurements (three are those of functionals that match molecular beams, one of them RPBE), the mean absolute error was 0.41 eV (46% of the mean size) in rev-vdW-DF2, 0.50 (55%) in r²SCAN+rVV10, 0.35 (39%) in optB88-vdW and 0.16 (18%) in RPBE. On average rev-vdW-DF2 put the 7 from the gas 0.56 eV (77%) too low, the 5 splittings on the surface 0.29 eV (31%) too low and the 3 recombinations 0.28 eV (22%) too high. In rev-vdW-DF2, 29 differences between them of over 0.2 eV (0.87 on average) were 58% off, and 86% had the right sign. So rev-vdW-DF2 missed our pass mark (0.2 eV and 25%, with differences under 50% off and 85% right in sign). RPBE met it. Trends between faces are barely tested. No measured case had a halogen, a precursor or a large ligand, or was on Mo or a silicide.", "In all 26 whole reactions that were checked against tabulated enthalpies (of metal halides, carbonyls and RuO₄), all four methods put the way from the gaseous precursor to the film too far uphill, by a mean 1.6 to 1.9 eV a molecule (47% to 57% of the mean size). Their spread doesn't show this error, and how it's shared among the steps is unknown.", "A random 162 steps were searched again on PET-MAD alone, about three times as hard and from another seed. In rev-vdW-DF2 its top was over 0.1 eV lower (about 14% of a typical barrier) in 24, and that much higher in 11. Only 10 of the lower ones were converged saddles that lead to the products, and those were at most 0.5 eV lower.", "As a test of the program alone, VASP made r²SCAN+rVV10 single points on the same structures for 1099 steps of smaller fragments without spin. Its barriers differed from our DFT code's by a mean 0.004 eV (0.6% of their mean size), and by at most 0.03."], "outcome": "The top is a saddle that was converged on DFT's forces, with a negative curvature along its mode. DFT relaxations from its two sides gave the structures before and after it. Those could stop at 0.05 eV/Å, so either may be a shelf and no true minimum.", "top_above_the_reactants_eV": {"rev-vdW-DF2": 0.37, "r²SCAN+rVV10": 0.19, "optB88-vdW": 0.48, "RPBE": 0.43, "range": "0.29 eV, 79% of their mean size (0.29 eV without RPBE)"}, "top_above_the_free_molecule_eV": {"rev-vdW-DF2": -0.7, "r²SCAN+rVV10": -0.99, "optB88-vdW": -0.77, "RPBE": 1.47, "range": "2.46 eV, 250% of their mean size (0.29 eV without RPBE)", "signs": "differ, but only by RPBE's"}, "reaction_energy_eV": {"rev-vdW-DF2": -0.55, "r²SCAN+rVV10": -0.87, "optB88-vdW": -0.46, "RPBE": -0.76, "range": "0.41 eV, 62% of their mean size (0.41 eV without RPBE)", "signs": "agree"}, "rates": {"about": "By transition-state theory, at kT/h over the highest in free energy of the top and the two sides, with no tunnelling, diffusion or count of equivalent paths. Where two fragments meet, a constant is per site, and is to be multiplied by both coverages. The adsorbate's atoms vibrate harmonically on a rigid slab, with imaginary modes and those under 50 cm⁻¹ raised to that, which understates the entropy of what is loosely bound.", "°C": [200, 300, 400], "forward": {"rev-vdW-DF2_zero_point_change_to_the_top_eV": -0.02, "rev-vdW-DF2_prefactor_over_the_top_at_300_°C_per_s": "2.6e+12", "log10_rate_constant_per_s": {"rev-vdW-DF2": [8.7, 9.4, 9.9], "r²SCAN+rVV10": [10.6, 10.9, 11.2], "optB88-vdW": [7.6, 8.4, 9.0], "RPBE": [8.0, 8.8, 9.4], "range": [3.0, 2.5, 2.2], "range_without_RPBE": [3.0, 2.5, 2.2]}}, "backward": {"rev-vdW-DF2_zero_point_change_to_the_top_eV": 0.01, "rev-vdW-DF2_prefactor_over_the_top_at_300_°C_per_s": "2.1e+11", "log10_rate_constant_per_s": {"rev-vdW-DF2": [1.4, 3.1, 4.3], "r²SCAN+rVV10": [-0.1, 1.9, 3.3], "optB88-vdW": [1.2, 3.0, 4.2], "RPBE": [-1.6, 0.7, 2.2], "range": [3.0, 2.4, 2.1], "range_without_RPBE": [1.5, 1.2, 1.0]}}, "from_the_gas": {"about": "Of an ideal gas that is trapped at every collision, and then either leaves or takes this step, on 15 sites a nm².", "collisions_per_site_and_s_at_10_Pa": [5400.0, 4900.0, 4500.0], "log10_chance_per_collision": {"rev-vdW-DF2": [-1.2, -2.4, -3.2], "r²SCAN+rVV10": [0.0, -0.2, -1.0], "optB88-vdW": [-0.7, -1.8, -2.7], "RPBE": [-24.4, -21.5, -19.4], "range": [24.4, 21.3, 18.4], "range_without_RPBE": [1.2, 2.2, 2.2]}}}, "in_rev-vdW-DF2": {"apart": {"Al(iPr-amd)(C2H5)2*": "Al to 1 Al and 1 Cu; C to 1 Al; N to 1 Al (×2)", "Al(iPr-amd)(C2H5)*": "Al to 1 Al and 1 Cu; N to 1 Al", "C2H5*": "C to 1 Al"}, "along_the_path": {"before": {"eV_against_the_top_on_the_structures_mesh": -0.34, "parting_Al1–C9_Å": 2.02, "bonded": "Al to 1 Cu; N to 1 Al"}, "top": {"eV_against_the_top_on_the_structures_mesh": 0.0, "parting_Al1–C9_Å": 2.25, "bonded": "Al to 1 Cu; C to 1 Al; N to 1 Al"}, "after": {"eV_against_the_top_on_the_structures_mesh": -0.47, "parting_Al1–C9_Å": 4.2, "bonded": "Al to 1 Al and 1 Cu; C to 1 Al; N to 1 Al"}}, "at_the_top": {"bonds_to_the_slab_Å": {"Al1–Cu(s)": [2.47], "C9–Al(s)": [2.24], "N21–Al(s)": [1.95]}, "own_bonds_Å": {"Al1–C2": 2.0, "C2–C5": 1.53, "Al1–C9": 2.25, "C9–C12": 1.52, "C16–C20": 1.51, "C20–N21": 1.34, "N21–C22": 1.49, "C22–C24": 1.53, "C22–C28": 1.53, "Al1–N32": 1.98, "C20–N32": 1.34, "N32–C33": 1.49, "C33–C35": 1.53, "C33–C39": 1.53}, "bader_charge_e": -0.39, "bader_charges_e": {"Al1": 2.08, "C2": -0.62, "C5": 0.03, "C9": -0.85, "C12": 0.03, "C16": 0.02, "C20": 1.0, "N21": -1.37, "C22": 0.32, "C24": 0.01, "C28": 0.02, "N32": -1.34, "C33": 0.33, "C35": 0.01, "C39": 0.02}, "work_function_eV": {"clean": 4.58, "with_it": 3.68}, "d_band_centre_of_the_bonded_atoms_when_clean_eV": -3.3, "largest_move_of_a_slab_atom_Å": 0.22, "wavenumbers_cm-1": "411i 43 52 55 68 74 82 90 94 112 121 123 135 140 147 170 183 187 191 210 217 223 238 243 252 260 264 281 283 298 328 353 381 411 423 427 506 529 562 573 576 586 709 780 784 804 862 889 891 902 903 917 925 927 931 985 993 1001 1014 1028 1039 1105 1115 1117 1120 1132 1150 1152 1169 1213 1295 1297 1308 1324 1338 1344 1351 1355 1356 1367 1369 1373 1392 1407 1423 1427 1429 1431 1432 1433 1441 1444 1447 1447 1449 1452 1456 1461 1485 2824 2851 2860 2900 2901 2919 2934 2937 2937 2947 2949 2953 2967 2971 2971 2988 2996 3000 3003 3008 3009 3023 3025 3028 3039 3053 3097", "structure_Å": "Al1 0.00 0.00 1.95; C2 0.89 0.85 3.53; H3 1.70 0.16 3.81; H4 0.16 0.79 4.36; C5 1.43 2.27 3.40; H6 2.22 2.33 2.63; H7 1.88 2.64 4.34; H8 0.65 2.99 3.11; C9 -2.06 0.87 1.77; H10 -2.43 -0.16 1.78; H11 -1.48 1.23 0.90; C12 -2.42 1.84 2.88; H13 -2.49 2.87 2.48; H14 -3.40 1.61 3.31; H15 -1.69 1.87 3.70; C16 1.09 -3.21 4.18; H17 1.18 -4.30 4.02; H18 2.02 -2.87 4.65; H19 0.27 -3.01 4.87; C20 0.90 -2.48 2.88; N21 1.89 -2.40 1.98; C22 3.32 -2.62 2.29; H23 3.82 -2.54 1.30; C24 3.71 -4.00 2.83; H25 4.77 -4.18 2.60; H26 3.13 -4.80 2.33; H27 3.58 -4.10 3.91; C28 3.91 -1.48 3.13; H29 3.71 -0.51 2.66; H30 5.00 -1.61 3.20; H31 3.50 -1.46 4.15; N32 -0.26 -1.86 2.58; C33 -1.56 -2.32 3.12; H34 -2.28 -2.03 2.33; C35 -1.71 -3.84 3.21; H36 -2.78 -4.10 3.20; H37 -1.24 -4.34 2.35; H38 -1.28 -4.27 4.13; C39 -2.00 -1.61 4.40; H40 -1.95 -0.52 4.29; H41 -1.38 -1.89 5.26; H42 -3.04 -1.88 4.63; Cu(s) 0.98 0.26 -0.30; Al(s) -3.45 1.15 0.04; Al(s) 1.50 -2.09 0.09"}}, "notes": ["Whatever has over nine atoms other than H is in a wider cell than the rest. Each energy is taken against its own cell's clean slab.", "In RPBE the reactant lies above the free molecule at this structure, so that method's rates here mean little.", "No barrier was sought between the gas and its adsorbed state."], "run_times": ["a search for a fragment's poses with the learned potential PET-MAD (138 atoms): 1,518 s on 16 vCPUs (AMD EPYC).", "a search for a step's saddles with the learned potential PET-MAD (138 atoms): 2,904 s on 16 vCPUs (AMD EPYC).", "rev-vdW-DF2 search for a saddle and its ends in our DFT code, with the learned potential PET-MAD choosing the steps, 2 runs (138 atoms): 1,239 to 2,665 s each on 16 vCPUs (AMD EPYC, Intel Xeon).", "rev-vdW-DF2 relaxation of a slab in our DFT code (96 atoms): 142 s on 16 vCPUs (Intel Xeon).", "rev-vdW-DF2 single point on a slab in our DFT code, with a search for lower electronic states, 3 runs (96 to 138 atoms): 40 to 509 s each on 16 vCPUs (Intel Xeon).", "r²SCAN+rVV10 single point on a slab in our DFT code, with a search for lower electronic states, 2 runs (96 to 138 atoms): 136 to 208 s each on 16 vCPUs (AMD EPYC, Intel Xeon).", "optB88-vdW single point on a slab in our DFT code, with a search for lower electronic states, 2 runs (96 to 138 atoms): 31 to 55 s each on 16 vCPUs (AMD EPYC).", "RPBE single point on a slab in our DFT code, with a search for lower electronic states, 2 runs (96 to 138 atoms): 27 to 82 s each on 16 vCPUs (AMD EPYC, Intel Xeon).", "searches for saddles and their ends with a learned potential, and not DFT (138 atoms): 16 s on one shared H100.", "rev-vdW-DF2 force constants of an adsorbate by finite differences in our DFT code, 7 runs (138 atoms): 939 to 2,488 s each on 16 vCPUs (AMD EPYC, Intel Xeon)."]}